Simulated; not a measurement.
{"formula": "Rb2SnO2", "space_group": "P-1", "property": "relaxed structure and formation energy", "method": {"name": "r²SCAN", "program": "dft", "known_error": "On oxides and halides in our tests, it missed measured formation enthalpies by 0.07 eV per atom and volumes by 1% on average. Its competing phases and elements may have used any of our builds. Put on one zero, their energies agreed within 0.13 meV per atom in nine of ten, but about one magnetic run in fifty ended in another state."}, "notes": ["A learned potential took the relaxation's first steps, and DFT finished it. No distortion of lower symmetry was looked for, except any that an order of spins or orbitals brings, so the crystal may be unstable against one.", "The values with spin–orbit coupling rest on a further run, with no atom moved. All the others leave it out.", "The hull is built from a list of measured and predicted phases of these elements, in the same method. Most of those were relaxed by a learned potential and then loosely by DFT, which in a few left the potential's cell as it was.", "A label such as Rb1 counts that element's sites, in the structure's order.", "The formation energy is relative to bcc Rb, grey Sn and O₂ molecules.", "The gap in r²SCAN is typically 20 to 30% too narrow, by our tests."], "structure": {"cell": {"a": 7.422, "b": 7.752, "c": 10.324, "alpha": 76.44, "beta": 71.33, "gamma": 61.57}, "sites": [["Rb", "2i", 0.0062, 0.0605, 0.1923], ["Rb", "2i", 0.0393, 0.5743, 0.1371], ["Rb", "2i", 0.4812, 0.4569, 0.8212], ["Rb", "2i", 0.4937, 0.7517, 0.4893], ["Sn", "2i", 0.0074, 0.3056, 0.4711], ["Sn", "2i", 0.4498, 0.9442, 0.8827], ["O", "2i", 0.1647, 0.4877, 0.3828], ["O", "2i", 0.1988, 0.5929, 0.6461], ["O", "2i", 0.2861, 0.7898, 0.9828], ["O", "2i", 0.3138, 0.1791, 0.0084]], "relaxed_in": "r²SCAN", "before_relaxation": {"source": "a guess, made by putting other elements into another crystal's structure, and relaxing or resizing it with learned potentials", "space_group": "P-1", "cell": {"a": 7.432, "b": 7.724, "c": 10.309, "alpha": 76.52, "beta": 70.94, "gamma": 61.58}, "sites": [["Rb", "2i", 0.0054, 0.0612, 0.1909], ["Rb", "2i", 0.0391, 0.5774, 0.136], ["Rb", "2i", 0.4843, 0.4543, 0.82], ["Rb", "2i", 0.494, 0.7514, 0.4885], ["Sn", "2i", 0.0067, 0.3045, 0.4706], ["Sn", "2i", 0.4556, 0.941, 0.8808], ["O", "2i", 0.1666, 0.4864, 0.3826], ["O", "2i", 0.2003, 0.5921, 0.6455], ["O", "2i", 0.2881, 0.789, 0.9806], ["O", "2i", 0.3128, 0.18, 0.0067]]}}, "values": {"formation_energy_eV_per_atom": -1.516, "energy_above_hull_meV_per_atom": 0, "cohesive_energy_eV_per_atom": 3.6, "band_gap_eV": 1.78, "gap_is_direct": true, "least_direct_gap_eV": 1.78, "density_g_per_cm3": 4.34, "volume_Å3_per_atom": 24.62, "magnetic_order": "none", "formation_energy_with_spin_orbit_eV_per_atom": -1.513, "band_gap_with_spin_orbit_eV": 1.78, "least_direct_gap_with_spin_orbit_eV": 1.78, "dimensions_of_bonding": 3, "is_polar": false, "nearest_neighbours_Å": {"Sn–O": 1.99, "Rb–O": 2.81}, "neighbours": {"Rb1": "4 O (1 at 2.84, 2 at 2.91 and 1 at 2.98 Å) [RbO₄, all to one side, with angles of 67 to 162°]", "Rb2": "5 O at 2.81 to 3.09 Å", "Rb3": "5 O at 2.83 to 3.00 Å [distorted RbO₅ square pyramid]", "Rb4": "3 O (1 at 2.85, 1 at 2.86 and 1 at 2.88 Å) [RbO₃, with angles of 66, 97 and 100°]", "Sn1 and Sn2": "3 O at 1.99 to 2.13 Å [SnO₃ trigonal pyramid]", "O1": "2 Sn at 2.10 and 2.11 Å (97° apart) and 3 Rb (1 at 2.81, 1 at 2.85 and 1 at 2.94 Å)", "O2 and O3": "1 Sn at 1.99 to 2.00 Å and 5 Rb at 2.83 to 2.98 Å", "O4": "2 Sn at 2.10 and 2.13 Å (96° apart) and 4 Rb at 2.84 to 3.09 Å"}, "shortest_distances_of_other_pairs_Å": {"Sn–Sn": 3.15, "Rb–Sn": 3.59, "Rb–Rb": 3.59}, "lowest_mixture_of_other_formulas": [{"formula": "Rb6Sn2O5", "space_group": "P-1", "share_of_atoms": 0.65, "formation_energy_eV_per_atom": -1.467, "structure_is_by_analogy": true}, {"formula": "Rb2Sn2O3", "space_group": "R-3m", "share_of_atoms": 0.35, "formation_energy_eV_per_atom": -1.57, "structure_is_from": "the Materials Project"}], "energy_above_that_mixture_meV_per_atom": -13}, "measured": ["Measured on Rb2SnO2 (P212121): volume 24.10 Å³/atom (diffraction)."], "notes_on_the_results": {"notes": ["Through its 3 O, each Sn shares an edge with 1 Sn. That count leaves out Rb.", "Another structure of this formula, a measured one (COD 7222449) in space group P2_12_12_1, is level with the crystal, and has nearly the same volume.", "The relaxed crystal is itself among the listed phases, one built by analogy with a form of Rb₂PbO₂.", "No moments survive from a start with parallel spins.", "The band gap is direct, at the zone-boundary point k = (0.5, 0, 0.5). Here k is in the reciprocal axes of the conventional cell."]}, "run_times": {"relaxation_and_ground_state": ["The learned potential PET-MAD, first guess at the structure, which DFT may not use (20 atoms): 8 s on 4 vCPUs (Intel Xeon).", "r²SCAN single point, 2 runs (20 atoms): 12 s (18 k-points, spin-polarised) and 22 s (90 k-points) on 16 vCPUs (Intel Xeon).", "r²SCAN single point (20 atoms, 18 k-points): 15 s on 4 vCPUs (Intel Xeon).", "r²SCAN relaxation (20 atoms, 18 k-points, 5 steps): 7 s on 16 vCPUs (Intel Xeon).", "r²SCAN single point with band energies, 2 runs (20 atoms, 18 k-points): 21 s (bands at 91 k-points) and 22 s (bands at 15 k-points) on 16 vCPUs (Intel Xeon).", "r²SCAN+SOC single point with band energies (20 atoms, 18 k-points, bands at 12 k-points): 30 s on 16 vCPUs (Intel Xeon).", "Together these used 32 vCPU-minutes."]}}